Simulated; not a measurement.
{"formula": "TbFe3(BO3)4", "space_group": "R32", "property": "Bader charges", "method": {"name": "r²SCAN+U (U = 2.5 eV on Fe), with Bader's analysis of the density", "program": "our DFT code", "known_error": "In our tests on ten compounds of lanthanides with 4f in the core, our DFT code's charge on the lanthanide was 0.03 to 0.08 e higher than VASP's, and no other element's differed by more."}, "notes": ["A Bader charge is not an oxidation state: in a salt it's usually smaller, and in an alloy it also counts how the atoms share the space.", "Our own script averages the atoms' charges, and gives any maximum of the density on a bond between two like atoms of a non-metal or metalloid to those atoms.", "The remaining notes are on the crystal's structure and ground state.", "Tb is calculated as trivalent, with its 4f electrons held in the core, so their moment and levels are left out. Its PAW file is pslibrary's, regenerated with an added f projector that was set by agreement with VASP.", "Tb's filled 4f level can really lie above the anions' bands, and narrow the gap greatly.", "In our tests on oxides, the gap in r²SCAN with a U missed measured ones by 0.5 eV on average, and was about as often too wide as too narrow.", "r²SCAN+U can choose the wrong magnetic order, or give one to a crystal that really has none."], "values": {"mean_charges_e": {"Tb": 2.29, "Fe": 2.02, "B": 2.42, "O": -1.5}, "mean_basin_volumes_Å3": {"Tb": 14.2, "Fe": 7.6, "B": 1.5, "O": 13.1}}, "structure": {"cell": {"a": 9.56, "c": 7.58}, "sites": [["Tb", "3a", 0, 0, 0], ["Fe", "9d", 0.4518, 0, 0], ["B", "3b", 0, 0, 0.5], ["B", "9e", 0.5504, 0, 0.5], ["O", "9e", 0.1438, 0, 0.5], ["O", "9e", 0.4069, 0, 0.5], ["O", "18f", 0.0231, 0.8133, 0.1812]], "relaxed_in": "r²SCAN+U (U = 2.5 eV on Fe)", "starting_structure": "a calculated one from the Materials Project"}, "ground_state": {"method": "r²SCAN+U", "program": "our DFT code", "energy_above_hull_meV_per_atom": 19, "magnetic_order_without_4f_moments": "antiferromagnetic"}, "run_times": {"this_property": ["Our DFT code, r²SCAN+U single point with Bader charges (40 atoms, 108 k-points, spin-polarised): 42 s on 16 vCPUs (AMD EPYC)."]}}